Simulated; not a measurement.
{"step": "Ti(CH3)(NH2)Cp2* + H* → Ti(NH2)Cp2* + CH4*", "abbreviations": {"Cp": "cyclopentadienyl, C5H5"}, "face": "TiN(100)", "about": "Part of a network of reactions for the thermal atomic layer deposition of TiN on itself. The slab was cut from the crystal at rev-vdW-DF2's lattice (a = 4.230 Å), and is 6.4 Å thick, with its lowest 50% of atoms held and N and Ti outermost. In rev-vdW-DF2 it had the lowest surface energy of 6 endings with the film's own formula, of 6 low-index faces that aren't polar, each in its smallest cell. In rev-vdW-DF2's tests of this slab with Cl, CO and an adatom, a finer k-mesh than the energies' moved an energy of adsorption by up to 0.03 eV (1.4%), a wider cell (where the site was the same) by 0.010 eV (0.5%), and more held layers by 0.12 eV (6.2%), where the percentages are of those energies' mean size. Its low work function can bring the program's warning of density in the vacuum, but 7.5 Å more vacuum moved the energies of NH₃, NH₂ and Br by under 0.001 eV (0.1% of their binding). Vibrations are taken on a rigid slab, so by the reduced mass the stretch of a bond to one of its N, other than H's, can be a quarter or more too low.", "method": "Plane-wave PAW DFT in our DFT code. rev-vdW-DF2 made the structures and vibrations, from starts that learned potentials proposed, and r²SCAN+rVV10, optB88-vdW and RPBE are single points on those structures. optB88-vdW is close kin to rev-vdW-DF2, so their agreement shows little, and RPBE has no dispersion, so it binds large fragments too weakly. A star marks what is adsorbed. Each fragment is alone in its cell on a clean face, where a film that grows is crowded and rough. Energies are electronic, with no zero-point energy unless they say so. The slab is Ti60N60, with its lowest 60 atoms held, in a cell of 1.34 nm² by 27.5 Å, with a dipole correction. Its k-mesh is 2×2 shifted for structures and 2×2 shifted for energies, which are extrapolated from a Gaussian smearing of 0.2 eV. Each energy had a search for lower electronic states. rev-vdW-DF2's also tested for a magnet, and the other methods have spin only where it found one. Wavenumbers are with the slab held still, so by the reduced mass the stretch of a bond to one of its atoms is too low, by up to about half where that atom is much the lighter. Reactants and products are each at their lowest found, and apart, from runs that aren't among those timed here. Atoms count as bonded within 1.22 times the sum of their covalent radii plus 0.1 Å, and hollows of different stacking aren't told apart.", "search": "The learned potential PET-MAD began 18 scans and 40 guesses with the bonds half made, and refined the lowest, which it also tried at 24 other places. Another learned potential climbed from 32 copies of the lowest tops. DFT tried 3 of the lowest paths, and a lower one may exist. Moves between sites and conformers are taken to be faster than the step. One calculator jumped between all these structures, which is the likely cause of any warning on its trajectory's energy.", "known_errors": ["Against 15 barriers of small molecules on Ru, Rh, Ir and NiAl, derived from measurements (three are those of functionals that match molecular beams, one of them RPBE), the mean absolute error was 0.41 eV (46% of the mean size) in rev-vdW-DF2, 0.50 (55%) in r²SCAN+rVV10, 0.35 (39%) in optB88-vdW and 0.16 (18%) in RPBE. On average rev-vdW-DF2 put the 7 from the gas 0.56 eV (77%) too low, the 5 splittings on the surface 0.29 eV (31%) too low and the 3 recombinations 0.28 eV (22%) too high. In rev-vdW-DF2, 29 differences between them of over 0.2 eV (0.87 on average) were 58% off, and 86% had the right sign. So rev-vdW-DF2 missed our pass mark (0.2 eV and 25%, with differences under 50% off and 85% right in sign). RPBE met it. Trends between faces are barely tested. No measured case had a halogen, a precursor or a large ligand, or was on Mo or a silicide.", "In all 26 whole reactions that were checked against tabulated enthalpies (of metal halides, carbonyls and RuO₄), all four methods put the way from the gaseous precursor to the film too far uphill, by a mean 1.6 to 1.9 eV a molecule (47% to 57% of the mean size). Their spread doesn't show this error, and how it's shared among the steps is unknown.", "A random 162 steps were searched again on PET-MAD alone, about three times as hard and from another seed. In rev-vdW-DF2 its top was over 0.1 eV lower (about 14% of a typical barrier) in 24, and that much higher in 11. Only 10 of the lower ones were converged saddles that lead to the products, and those were at most 0.5 eV lower.", "As a test of the program alone, VASP made r²SCAN+rVV10 single points on the same structures for 1099 steps of smaller fragments without spin. Its barriers differed from our DFT code's by a mean 0.004 eV (0.6% of their mean size), and by at most 0.03."], "outcome": "The top is a saddle that was converged on DFT's forces, with a negative curvature along its mode. DFT relaxations from its two sides gave the structures before and after it. Those could stop at 0.05 eV/Å, so either may be a shelf and no true minimum.", "top_above_the_reactants_eV": {"rev-vdW-DF2": 0.88, "r²SCAN+rVV10": 0.89, "optB88-vdW": 1.0, "RPBE": 0.91, "range": "0.12 eV, 13% of their mean size (0.12 eV without RPBE)"}, "reaction_energy_eV": {"rev-vdW-DF2": -1.6, "r²SCAN+rVV10": -1.61, "optB88-vdW": -1.54, "RPBE": -0.82, "range": "0.79 eV, 57% of their mean size (0.07 eV without RPBE)", "signs": "agree"}, "rates": {"about": "By transition-state theory, at kT/h over the highest in free energy of the top and the two sides, with no tunnelling, diffusion or count of equivalent paths. Where two fragments meet, a constant is per site, and is to be multiplied by both coverages. The adsorbate's atoms vibrate harmonically on a rigid slab, with imaginary modes and those under 50 cm⁻¹ raised to that, which understates the entropy of what is loosely bound.", "°C": [200, 300, 400], "forward": {"rev-vdW-DF2_zero_point_change_to_the_top_eV": -0.01, "rev-vdW-DF2_prefactor_over_the_top_at_300_°C_per_s": "6.8e+12", "log10_rate_constant_per_s": {"rev-vdW-DF2": [3.5, 5.2, 6.3], "r²SCAN+rVV10": [3.4, 5.1, 6.2], "optB88-vdW": [2.2, 4.1, 5.4], "RPBE": [3.2, 4.9, 6.1], "range": [1.3, 1.1, 0.9], "range_without_RPBE": [1.3, 1.1, 0.9]}}, "backward": {"rev-vdW-DF2_zero_point_change_to_the_top_eV": -0.02, "rev-vdW-DF2_prefactor_over_the_top_at_300_°C_per_s": "3.7e+11", "log10_rate_constant_per_s": {"rev-vdW-DF2": [-14.6, -10.1, -6.9], "r²SCAN+rVV10": [-14.8, -10.2, -7.0], "optB88-vdW": [-15.2, -10.6, -7.3], "RPBE": [-6.6, -3.5, -1.3], "range": [8.6, 7.1, 6.0], "range_without_RPBE": [0.6, 0.5, 0.4]}}}, "in_rev-vdW-DF2": {"apart": {"Ti(CH3)(NH2)Cp2*": "N to 1 Ti", "H*": "H to 1 Ti", "Ti(NH2)Cp2*": "Ti to 1 N and 4 Ti; C to 1 Ti; N to 1 Ti", "CH4*": "no bond to the slab"}, "along_the_path": {"before": {"eV_against_the_top_on_the_structures_mesh": -0.21, "parting_Ti1–C2_Å": 2.62, "forming_C2–H29_Å": 2.2, "bonded": "C to 1 Ti; N to 1 Ti; H to 1 N"}, "top": {"eV_against_the_top_on_the_structures_mesh": 0.0, "parting_Ti1–C2_Å": 2.86, "forming_C2–H29_Å": 1.55, "bonded": "C to 1 Ti; N to 1 Ti; H to 1 N and 1 Ti"}, "after": {"eV_against_the_top_on_the_structures_mesh": -1.79, "parting_Ti1–C2_Å": 4.8, "forming_C2–H29_Å": 1.1, "bonded": "N to 1 Ti"}}, "at_the_top": {"bonds_to_the_slab_Å": {"C2–Ti(s)": [2.4], "N26–Ti(s)": [2.25], "H29–N(s)": [1.25], "H29–Ti(s)": [1.95]}, "own_bonds_Å": {"Ti1–C6": 2.39, "Ti1–C8": 2.39, "C6–C8": 1.42, "Ti1–C10": 2.37, "C8–C10": 1.41, "Ti1–C12": 2.34, "C10–C12": 1.43, "Ti1–C14": 2.38, "C6–C14": 1.41, "C12–C14": 1.42, "Ti1–C16": 2.33, "Ti1–C18": 2.35, "C16–C18": 1.42, "Ti1–C20": 2.42, "C18–C20": 1.42, "Ti1–C22": 2.43, "C20–C22": 1.41, "Ti1–C24": 2.36, "C16–C24": 1.43, "C22–C24": 1.42, "Ti1–N26": 2.17}, "bader_charge_e": -0.16, "bader_charges_e": {"Ti1": 1.57, "C2": -0.4, "C6": -0.14, "C8": -0.13, "C10": -0.14, "C12": -0.16, "C14": -0.13, "C16": -0.14, "C18": -0.16, "C20": -0.13, "C22": -0.11, "C24": -0.16, "N26": -1.21}, "work_function_eV": {"clean": 3.18, "with_it": 2.74}, "d_band_centre_of_the_bonded_atoms_when_clean_eV": 0.79, "moment_of_the_cell_μB": 1.02, "largest_move_of_a_slab_atom_Å": 0.15, "wavenumbers_cm-1": "1177i 35 46 52 61 71 77 82 124 148 187 205 232 245 250 267 272 296 338 349 375 387 428 468 589 594 596 597 612 740 756 764 769 773 782 790 798 824 828 832 832 833 868 870 884 885 997 1003 1005 1008 1017 1052 1057 1059 1060 1086 1124 1127 1249 1253 1338 1356 1358 1364 1374 1397 1423 1425 1430 1438 1497 1556 2848 3019 3074 3091 3112 3118 3127 3133 3137 3137 3146 3157 3160 3333 3413", "structure_Å": "Ti1 0.00 0.00 4.03; C2 2.20 0.51 2.27; H3 1.15 0.16 2.16; H4 2.26 1.41 2.89; H5 2.86 -0.27 2.65; C6 -0.33 -1.51 5.86; H7 -1.18 -1.40 6.52; C8 0.95 -0.90 6.04; H9 1.24 -0.24 6.85; C10 1.77 -1.28 4.95; H11 2.80 -0.97 4.80; C12 1.00 -2.12 4.09; H13 1.33 -2.55 3.15; C14 -0.29 -2.27 4.68; H15 -1.12 -2.85 4.27; C16 -0.71 1.56 5.62; H17 -0.65 1.32 6.67; C18 0.30 2.19 4.84; H19 1.27 2.52 5.19; C20 -0.22 2.35 3.52; H21 0.30 2.80 2.68; C22 -1.52 1.81 3.49; H23 -2.17 1.76 2.61; C24 -1.83 1.30 4.77; H25 -2.77 0.83 5.07; N26 -0.98 -0.71 2.24; H27 -1.97 -0.44 2.32; H28 -1.01 -1.73 2.31; H29 2.80 1.37 1.13; Ti(s) 2.03 0.06 -0.08; Ti(s) -0.85 -0.60 0.00; N(s) 3.16 1.95 0.08"}}, "notes": ["Whatever has over nine atoms other than H is in a wider cell than the rest. Each energy is taken against its own cell's clean slab."], "run_times": ["a search for a fragment's poses with the learned potential PET-MAD (148 atoms): 1,044 s on 16 vCPUs (Intel Xeon).", "a search for a step's saddles with the learned potential PET-MAD (149 atoms): 2,052 s on 16 vCPUs (AMD EPYC).", "rev-vdW-DF2 search for a saddle and its ends in our DFT code, with the learned potential PET-MAD choosing the steps, 2 runs (149 atoms): 3,234 to 25,561 s each on 16 vCPUs (AMD EPYC, Intel Xeon).", "rev-vdW-DF2 relaxation of a slab in our DFT code (120 atoms): 53 s on 16 vCPUs (AMD EPYC).", "rev-vdW-DF2 single point on a slab in our DFT code, with a search for lower electronic states, 3 runs (120 to 149 atoms): 42 to 694 s each on 16 vCPUs (AMD EPYC, Intel Xeon).", "r²SCAN+rVV10 single point on a slab in our DFT code, with a search for lower electronic states, 2 runs (120 to 149 atoms): 413 to 1,123 s each on 16 vCPUs (Intel Xeon).", "optB88-vdW single point on a slab in our DFT code, with a search for lower electronic states, 2 runs (120 to 149 atoms): 58 to 573 s each on 16 vCPUs (AMD EPYC).", "RPBE single point on a slab in our DFT code, with a search for lower electronic states, 2 runs (120 to 149 atoms): 42 to 370 s each on 16 vCPUs (AMD EPYC).", "searches for saddles and their ends with a learned potential, and not DFT (149 atoms): 26 s on one shared H100.", "rev-vdW-DF2 force constants of an adsorbate by finite differences in our DFT code, 5 runs (149 atoms): 2,262 to 5,923 s each on 16 vCPUs (AMD EPYC, Intel Xeon)."]}